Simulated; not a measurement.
{"formula": "Ti5Si2Te2", "space_group": "Cmce", "property": "optical response and colour of a metal", "method": {"name": "r²SCAN", "program": "dft", "known_error": "In our tests on 21 metals, its reflectance near 633 nm missed the measured one by 4 percentage points in the median, but by 19 to 28 in copper, TiN and AuAl₂, and in an earlier test by 38 in VN."}, "notes": ["The spectrum is that of independent particles, without local fields or spin–orbit coupling. The free electrons' damping isn't calculated, but taken as 0.1 eV. The transitions between bands are smeared by 0.1 eV, and their lifetimes, which would smooth peaks and dips, are left out.", "A reflectance is a flat surface's at normal incidence, and the colour is that of its mirror reflection in daylight. They and ε are means over polarisations. The film is free-standing and has that mean ε, and the sunlight is AM1.5G. The sphere is far smaller than the wavelength, and a value for a range is a mean over photon energy.", "The lowest plasmon is taken as the first energy at which ε₁ rises through zero with an ε₂ under 2, or under 5 if that zero is sharp. The strongest peak of energy loss can lie far higher. Over 8 eV ε₁ often grazes zero, so the plasmon can be many eV wide, and another zero could have counted. Its energy hasn't been tested against measurement."], "values": {"unscreened_plasma_energy_of_free_electrons_eV": 1.23, "least_unscreened_plasma_energy_over_polarisations_eV": 1.08, "polarisation_of_plasmon_and_onset": "along c", "lowest_plasmon_eV": 18.69, "interband_onset_eV": null, "reflectance_percent": {"450 nm": 41, "550 nm": 45, "633 nm": 50, "650 nm": 50}, "permittivity_at_633_nm": {"ε1": -0.25, "ε2": 15}, "interband_ε2": {"0.5 eV": 88, "0.75 eV": 51, "1 eV": 40, "1.25 eV": 28, "1.5 eV": 21, "2 eV": 15, "3 eV": 11, "5 eV": 11}, "plasmonic_quality_−ε1/ε2_at_633_nm": 0.02, "colour_CIELAB": {"L*": 73, "a*": 2, "b*": 5, "C*": 5}, "sunlight_absorbed_by_an_opaque_piece_percent": 46, "daylight_through_a_10_nm_film_percent": 33, "width_of_hyperbolic_range_eV": 0.0, "absorption_of_a_small_sphere_in_water_um2_per_um3": {"400 to 700 nm": 17, "700 to 1350 nm": 6.1}, "mean_interband_ε2_from_800_to_2500_nm": 42}, "structure": {"cell": {"a": 13.863, "b": 6.769, "c": 6.769}, "sites": [["Ti", "4a", 0, 0, 0], ["Ti", "16g", 0.1177, 0.1658, 0.3302], ["Si", "8f", 0, 0.1273, 0.6251], ["Te", "8d", 0.2058, 0, 0]], "relaxed_in": "r²SCAN", "starting_structure": "a guess, made by putting other elements into another crystal's structure, and relaxing or resizing it with learned potentials"}, "ground_state": {"method": "r²SCAN", "program": "dft", "energy_above_hull_meV_per_atom": 37, "magnetic_order": "none"}, "notes_on_the_results": {"notes": ["The free electrons' plasma energy is 1.23 eV (1.1 along a, 1.2 along b and 1.4 along c). The plasmon is given for light polarised along c, where the crystal conducts best. That polarisation's ε₁ first rises through zero at 2.34 eV, but with an ε₂ of 12 that is too damped to count as a plasmon. The lowest zero that is sharp, or has little loss, is the plasmon at 18.69 eV.", "For light polarised along c, the ε₂ of the transitions between bands is already over 1 at 0.3 eV, the lowest energy that is looked at, so no onset is given. A clear window, in which it stays under 1 just above the plasmon, is looked for only where the plasmon lies under 5 eV.", "At 633 nm, by axis, ε is 3.1 + 14i along a, −1.9 + 16i along b and −1.9 + 16i along c. Depending on the polarisation, it reflects 44% along a, 52% along b and 53% along c, a contrast of 8 points by the unrounded values.", "The absorption of a small sphere of it in water has no strong, clear peak between 0.5 and 5 eV, but rises to 39 μm² per μm³ by 5 eV. The sphere's plasmon needs ε₁ near −3.5 and a small ε₂.", "From 1.57 eV to 2.33 eV, ε₁ is negative for one polarisation and positive for another, and that is the widest of several such stretches. But to count as hyperbolic it has to be larger in size than ε₂ in both, and no such range is 0.05 eV wide. Within that stretch it comes nearest at 1.73 eV, where ε is 2.4 + 15i along a, −3.0 + 19i along b and −2.5 + 19i along c."]}, "run_times": {"this_property": ["r²SCAN single point with independent-particle optics (18 atoms, 200 k-points, 100-point k-mesh for the optics, 245 bands, k·p interpolation between the k-points): 42 s on 16 vCPUs (AMD EPYC)."]}}